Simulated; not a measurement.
{"material": "ScNi₂ on AlAs(001)", "family": "metallic compounds on III–V and II–VI semiconductors", "design": {"semiconductor": "AlAs", "face": "(001)", "contact": "ScNi2"}, "name": "ScNi₂ on AlAs(001)", "semiconductor": "AlAs", "semiconductor_face": "(001)", "contact": "ScNi2", "contact_structure": "relaxed from COD 1522484", "contact_space_group": "Fd-3m", "spin": "none, so any magnetic order is left out", "terminating_element": null, "segregated_element": null, "method": "Periodic cells of alternating semiconductor and contact, each with two interfaces and its own orientation of the contact, which takes the strain. The learned potential PET-MAD chose each cell's endings and arrangement. Our DFT code then relaxed all but the semiconductor's middle in r²SCAN (PAW, 480 eV). A barrier joins r²SCAN's Fermi level to the bulk's HSE06 band edges through the electrostatic potential in that middle, with spin–orbit coupling in the valence edge. It and the interface energy are means of the cell's two interfaces. The interface energy is against the bulk semiconductor and the strained contact, whose strain energy is the learned potential's, at the chemical potentials given, which are in the middle of any range that is left free, and against the pure element for any added atoms. That with no reservoir has each cell at the potentials that favour it least, of those that the two crystals allow. A relaxation has settled once its forces are under 0.12 eV/Å and the next step promises under 0.03 eV, or once they are under 0.35 eV/Å and two steps have gained under 0.03 eV.", "check_against_measurements": {"summary": "This method failed its comparison with measurements on such contacts. Against 47 published barriers of cleanly laid contacts on III–V crystals, nearly all pure metals and two on an antimony-covered face, it was 0.30 eV off (root mean square), and 0.19 eV too low on average. The difference between two contacts on one crystal was 0.22 eV off, which is worse than the 0.17 eV of predicting none, though the difference between two semiconductors under one metal did beat that. These compounds, the ordered alloys and interface energies are unchecked. So these values are this method's, and aren't known to be a real contact's.", "properties": {}}, "notes": ["arsenic's chemical potential is against its layers as r²SCAN relaxed them, which lie much further apart than in grey arsenic", "every interface is clean and at 0 K; the search lets the outer 3 to 4 Å of each crystal mix, which for a reactive metal can take up most or all of the contact, as that may be only 11 Å thick", "the search is short and can miss the lowest arrangement, and the barriers have no image lowering or band bending", "the k-mesh is shifted to leave out the zone's centre, so states at a band's very edge aren't sampled; a negative barrier means that the Fermi level lies in the band, and its size is rough", "VASP supplied the band edges' small steps from the k-mesh to the true extrema, and the spin–orbit shift"], "caution": "Some of these results are doubtful; see the notes after them.", "electron_barrier_eV": 0.65, "hole_barrier_eV": 1.34, "hse06_band_gap_eV": 1.99, "interface_energy_J_per_m2": 0.4, "interface_energy_with_no_reservoir_J_per_m2": 1.09, "values_are": "means over the cells", "cells_without_a_result": 0, "barrier_standard_error_eV": 0.12, "barrier_standard_error_is": "from the difference between a cell's two interfaces", "chemical_potentials_against_the_elements_eV": {"Al": -0.63, "As": -0.63, "Sc": -0.75, "Ni": -0.38}, "cells": [{"contact_face": "(111)", "contact_strains_percent": [-0.5, -4.3], "area_angstrom2": 96.7, "formula": "Al47As54Ni67Sc40", "electron_barrier_eV": 0.74, "hole_barrier_eV": 1.25, "interface_energy_J_per_m2": 0.35, "rough_electron_barriers_at_the_semiconductors_upper_and_lower_faces_from_the_field_in_its_middle_eV": [0.8, 0.68], "k_mesh": [4, 2, 1], "largest_force_eV_per_angstrom": 0.068, "relaxation_settled": true, "thickest_mixed_layer_angstrom": 0.9, "contact_atoms": 107, "contact_atoms_over_3.6_angstrom_from_the_semiconductors": 75, "structure_from_the_learned_potential": {"lattice_angstrom": [[-8.028, 0.0, 0.0], [-4.014, -12.041, 0.0], [0.903, 1.115, 38.861]], "species": ["Ni", "Ni", "Ni", "Ni", "Ni", "Ni", "Ni", "Ni", "Ni", "Ni", "Ni", "Ni", "Ni", "Ni", "Ni", "Sc", "Sc", "Sc", "Sc", "Sc", "Ni", "Ni", "Ni", "Ni", "Ni", "Sc", "Sc", "Sc", "Sc", "Ni", "Sc", "As", "As", "As", "As", "As", "As", "Al", "Al", "Al", "Al", "Al", "Al", "As", "As", "As", "As", "As", "As", "Al", "Al", "Al", "Al", "Al", "Al", "As", "As", "As", "As", "As", "As", "Al", "Al", "Al", "Al", "Al", "Al", "As", "As", "As", "As", "As", "As", "Al", "Al", "Al", "Al", "Al", "Al", "As", "As", "As", "As", "As", "As", "Al", "Al", "Al", "Al", "Al", "Al", "As", "As", "As", "As", "As", "As", "Al", "Al", "Al", "Al", "Al", "Al", "As", "As", "As", "As", "As", "As", "Al", "Al", "Al", "Al", "Al", "Al", "As", "As", "As", "As", "As", "As", "Al", "Al", "Al", "Al", "Al", "Sc", "Ni", "As", "As", "As", "As", "As", "As", "Sc", "Sc", "Sc", "Sc", "Sc", "Ni", "Ni", "Ni", "Ni", "Ni", "Sc", "Sc", "Sc", "Sc", "Ni", "Ni", "Ni", "Ni", "Ni", "Ni", "Ni", "Ni", "Ni", "Ni", "Ni", "Ni", "Ni", "Ni", "Ni", "Sc", "Sc", "Sc", "Sc", "Sc", "Ni", "Ni", "Ni", "Ni", "Ni", "Sc", "Sc", "Sc", "Sc", "Sc", "Ni", "Ni", "Ni", "Ni", "Ni", "Ni", "Ni", "Ni", "Ni", "Ni", "Ni", "Ni", "Ni", "Ni", "Ni", "Sc", "Sc", "Sc", "Sc", "Sc", "Ni", "Ni", "Ni", "Ni", "Ni", "Sc", "Sc", "Sc", "Sc", "Sc"], "cartesian_positions_angstrom": [[-5.341, -1.833, -15.569], [-7.358, -3.069, -15.554], [-5.358, -4.281, -15.523], [-11.366, -10.27, -15.422], [-5.333, -9.06, -15.378], [-1.347, -1.866, -15.431], [-5.323, -11.5, -15.402], [-3.334, -5.469, -15.403], [-5.343, -6.683, -15.375], [-9.377, -4.257, -15.417], [-3.339, -0.644, -15.353], [-7.342, -7.852, -15.319], [-9.352, -11.486, -15.329], [-9.356, -9.042, -15.26], [-9.347, -6.66, -15.248], [-7.301, -10.234, -14.033], [-7.266, -5.327, -14.011], [-3.686, -3.025, -14.025], [-3.354, -7.82, -13.853], [-7.169, -1.003, -13.888], [-4.7, -10.32, -13.448], [-8.718, -3.078, -13.49], [-4.694, -5.435, -13.436], [-4.672, -0.617, -13.26], [-8.594, -7.805, -13.15], [-10.092, -10.384, -13.006], [-1.972, -0.744, -12.978], [-2.011, -5.248, -12.939], [-6.043, -7.819, -12.557], [-3.969, -11.838, -11.641], [-5.952, -3.897, -11.468], [-8.031, -9.674, -11.456], [-3.916, -2.111, -11.472], [-8.08, -2.156, -11.422], [-7.953, -6.1, -11.373], [-4.103, -9.532, -11.33], [-4.142, -6.123, -11.302], [-5.881, -0.683, -11.044], [-6.082, -10.026, -9.929], [-10.032, -9.861, -9.902], [-2.006, -6.021, -9.906], [-1.998, -2.029, -9.899], [-6.064, -6.174, -9.628], [-6.031, -3.941, -8.671], [-9.983, -11.978, -8.656], [-1.992, 0.001, -8.56], [-2.023, -4.022, -8.515], [-10.054, -7.945, -8.438], [-6.055, -8.174, -8.337], [-11.986, -12.046, -7.169], [-4.081, -4.024, -7.15], [-7.981, -4.004, -7.158], [-8.03, -12.044, -7.132], [-4.013, -8.03, -6.998], [-8.073, -8.019, -6.982], [-8.025, -5.975, -5.675], [-8.015, -2.001, -5.727], [-4.023, -5.993, -5.674], [-4.023, -2.016, -5.719], [-8.041, -10.066, -5.67], [-3.997, -10.077, -5.686], [-6.021, -10.034, -4.257], [-6.021, -6.021, -4.257], [-10.034, -10.034, -4.257], [-2.007, -6.021, -4.257], [-2.007, -2.007, -4.257], [-6.021, -2.007, -4.257], [-6.021, -8.028, -2.838], [-6.021, -4.014, -2.838], [-10.034, -8.028, -2.838], [-2.007, -4.014, -2.838], [-2.007, 0.0, -2.838], [-6.021, 0.0, -2.838], [-4.014, -12.041, -1.419], [-4.014, -8.028, -1.419], [-8.028, -12.041, -1.419], [-8.028, -8.028, -1.419], [-8.028, -4.014, -1.419], [-4.014, -4.014, -1.419], [-4.014, -10.034, 0.0], [-4.014, -6.021, 0.0], [-8.028, -10.034, 0.0], [-8.028, -6.021, 0.0], [-8.028, -2.007, 0.0], [-4.014, -2.007, 0.0], [-6.021, -2.007, 1.419], [-10.034, -10.034, 1.419], [-2.007, -2.007, 1.419], [-6.021, -10.034, 1.419], [-6.021, -6.021, 1.419], [-2.007, -6.021, 1.419], [-10.034, -12.041, 2.838], [-10.034, -8.028, 2.838], [-6.021, -12.041, 2.838], [-6.021, -8.028, 2.838], [-6.021, -4.014, 2.838], [-2.007, -4.014, 2.838], [-4.014, -4.014, 4.257], [-8.028, -12.041, 4.257], [-8.028, -4.014, 4.257], [-4.014, -12.041, 4.257], [-4.014, -8.028, 4.257], [-8.028, -8.028, 4.257], [-4.05, -2.005, 5.655], [-8.011, -10.018, 5.695], [-8.058, -2.006, 5.65], [-3.992, -10.026, 5.717], [-3.986, -6.036, 5.715], [-8.028, -6.037, 5.701], [-2.041, -1.964, 7.026], [-6.062, -1.979, 7.04], [-6.013, -6.061, 7.102], [-6.011, -9.982, 7.124], [-9.999, -9.97, 7.142], [-10.006, -6.138, 7.163], [-2.042, -4.009, 8.399], [-10.038, -12.042, 8.464], [-6.052, -3.978, 8.462], [-6.078, -12.049, 8.506], [-6.033, -7.996, 8.575], [-9.833, -8.084, 8.78], [-8.119, -3.818, 9.785], [-3.995, -3.994, 9.819], [-4.026, -11.975, 9.828], [-3.988, -7.914, 9.909], [-4.071, -0.234, 9.921], [-7.776, -8.0, 10.644], [-10.218, -9.077, 11.243], [-4.381, -10.002, 11.288], [-8.059, -1.869, 11.303], [-4.416, -5.849, 11.341], [-4.029, -2.213, 11.476], [-8.312, -5.553, 11.525], [-8.294, -10.493, 11.56], [-6.204, -3.903, 12.064], [-2.337, -6.841, 12.67], [-10.71, -11.596, 12.879], [-2.015, -1.265, 13.089], [-6.138, -9.673, 13.23], [-3.703, -4.375, 13.265], [-7.67, -6.885, 13.36], [-3.601, -9.123, 13.389], [-7.536, -2.03, 13.517], [-7.879, -11.553, 13.578], [-5.177, -6.652, 13.837], [-8.946, -4.322, 13.867], [-9.016, -9.156, 13.891], [-4.945, -1.971, 14.023], [-2.996, -3.168, 15.287], [-2.999, -5.55, 15.275], [-3.006, -7.927, 15.322], [-5.019, -4.368, 15.353], [-7.038, -7.985, 15.377], [-9.034, -6.744, 15.366], [-11.0, -10.336, 15.381], [-7.026, -5.568, 15.405], [-6.991, -0.774, 15.437], [-0.988, -2.004, 15.412], [-7.0, -3.182, 15.472], [-3.063, -0.773, 15.45], [-4.989, -9.109, 15.438], [-9.064, -11.596, 15.555], [-7.088, -10.375, 15.526], [-5.008, -6.774, 16.842], [-9.04, -4.37, 16.855], [-5.038, -1.94, 16.961], [-5.01, -11.577, 16.407], [-9.078, -9.16, 16.902], [-10.463, -11.54, 17.462], [-6.376, -9.137, 17.436], [-2.387, -6.754, 17.382], [-6.356, -4.396, 17.419], [-2.362, -1.994, 17.397], [-3.771, -9.236, 17.942], [-7.722, -6.764, 17.919], [-3.714, -4.374, 17.896], [-7.784, -1.888, 17.908], [-7.656, -11.564, 17.946], [-9.754, -10.368, 19.47], [-5.732, -7.964, 19.447], [-9.746, -5.569, 19.409], [-5.738, -3.158, 19.388], [-1.718, -0.744, 19.414], [-5.738, -0.734, 19.397], [-5.732, -10.375, 19.441], [-9.753, -7.966, 19.42], [-5.73, -5.568, 19.441], [-1.714, -3.166, 19.436], [-11.77, -11.574, 19.474], [-7.745, -9.165, 19.438], [-3.728, -6.768, 19.432], [-7.74, -4.366, 19.413], [-3.724, -1.953, 19.383], [-3.727, -9.141, 20.912], [-7.76, -6.776, 20.906], [-3.734, -4.374, 20.888], [-7.726, -1.941, 20.871], [-7.767, -11.575, 20.895], [-5.071, -1.958, 21.36], [-5.126, -11.574, 21.451], [-9.064, -9.134, 21.492], [-5.099, -6.764, 21.47], [-9.083, -4.404, 21.454], [-10.492, -11.545, 21.974], [-6.431, -9.168, 21.931], [-2.42, -6.753, 22.019], [-6.46, -4.381, 21.917], [-2.397, -1.955, 21.892]]}, "structure_relaxed_in_r2scan": {"lattice_angstrom": [[-8.028, 0.0, 0.0], [-4.014, -12.041, 0.0], [0.881, 1.125, 38.865]], "species": ["Ni", "Ni", "Ni", "Ni", "Ni", "Ni", "Ni", "Ni", "Ni", "Ni", "Ni", "Ni", "Ni", "Ni", "Ni", "Sc", "Sc", "Sc", "Sc", "Sc", "Ni", "Ni", "Ni", "Ni", "Ni", "Sc", "Sc", "Sc", "Sc", "Ni", "Sc", "As", "As", "As", "As", "As", "As", "Al", "Al", "Al", "Al", "Al", "Al", "As", "As", "As", "As", "As", "As", "Al", "Al", "Al", "Al", "Al", "Al", "As", "As", "As", "As", "As", "As", "Al", "Al", "Al", "Al", "Al", "Al", "As", "As", "As", "As", "As", "As", "Al", "Al", "Al", "Al", "Al", "Al", "As", "As", "As", "As", "As", "As", "Al", "Al", "Al", "Al", "Al", "Al", "As", "As", "As", "As", "As", "As", "Al", "Al", "Al", "Al", "Al", "Al", "As", "As", "As", "As", "As", "As", "Al", "Al", "Al", "Al", "Al", "Al", "As", "As", "As", "As", "As", "As", "Al", "Al", "Al", "Al", "Al", "Sc", "Ni", "As", "As", "As", "As", "As", "As", "Sc", "Sc", "Sc", "Sc", "Sc", "Ni", "Ni", "Ni", "Ni", "Ni", "Sc", "Sc", "Sc", "Sc", "Ni", "Ni", "Ni", "Ni", "Ni", "Ni", "Ni", "Ni", "Ni", "Ni", "Ni", "Ni", "Ni", "Ni", "Ni", "Sc", "Sc", "Sc", "Sc", "Sc", "Ni", "Ni", "Ni", "Ni", "Ni", "Sc", "Sc", "Sc", "Sc", "Sc", "Ni", "Ni", "Ni", "Ni", "Ni", "Ni", "Ni", "Ni", "Ni", "Ni", "Ni", "Ni", "Ni", "Ni", "Ni", "Sc", "Sc", "Sc", "Sc", "Sc", "Ni", "Ni", "Ni", "Ni", "Ni", "Sc", "Sc", "Sc", "Sc", "Sc"], "cartesian_positions_angstrom": [[-5.332, -1.821, -15.564], [-7.351, -3.07, -15.545], [-5.354, -4.28, -15.526], [-11.365, -10.266, -15.425], [-5.332, -9.062, -15.384], [-1.351, -1.869, -15.408], [-5.312, -11.501, -15.404], [-3.328, -5.465, -15.417], [-5.338, -6.687, -15.399], [-9.368, -4.254, -15.409], [-3.333, -0.631, -15.374], [-7.338, -7.849, -15.33], [-9.351, -11.484, -15.348], [-9.356, -9.033, -15.284], [-9.35, -6.665, -15.263], [-7.313, -10.222, -14.041], [-7.254, -5.344, -14.027], [-3.699, -3.03, -14.015], [-3.382, -7.818, -13.873], [-7.158, -1.009, -13.887], [-4.712, -10.317, -13.446], [-8.727, -3.095, -13.463], [-4.688, -5.451, -13.445], [-4.65, -0.592, -13.252], [-8.604, -7.812, -13.142], [-10.098, -10.375, -13.02], [-1.974, -0.733, -12.991], [-1.996, -5.284, -12.969], [-6.052, -7.815, -12.536], [-3.968, -11.81, -11.656], [-5.973, -3.896, -11.475], [-8.022, -9.705, -11.452], [-3.946, -2.092, -11.463], [-8.08, -2.127, -11.409], [-7.94, -6.081, -11.365], [-4.081, -9.49, -11.34], [-4.146, -6.103, -11.304], [-5.898, -0.661, -11.031], [-6.062, -10.041, -9.971], [-10.039, -9.871, -9.917], [-2.003, -6.012, -9.912], [-2.005, -2.019, -9.911], [-6.062, -6.174, -9.615], [-6.048, -3.946, -8.644], [-9.984, -11.971, -8.63], [-2.003, 0.004, -8.55], [-2.03, -4.012, -8.512], [-10.043, -7.944, -8.444], [-6.05, -8.19, -8.348], [-11.991, -12.041, -7.177], [-4.089, -4.029, -7.158], [-7.994, -4.003, -7.156], [-8.036, -12.045, -7.126], [-4.008, -8.034, -7.012], [-8.065, -8.022, -6.993], [-8.028, -5.978, -5.664], [-8.018, -1.995, -5.713], [-4.02, -5.996, -5.666], [-4.022, -2.021, -5.705], [-8.038, -10.066, -5.656], [-3.999, -10.077, -5.674], [-6.021, -10.034, -4.257], [-6.021, -6.021, -4.257], [-10.034, -10.034, -4.257], [-2.007, -6.021, -4.257], [-2.007, -2.007, -4.257], [-6.021, -2.007, -4.257], [-6.021, -8.028, -2.838], [-6.021, -4.014, -2.838], [-10.034, -8.028, -2.838], [-2.007, -4.014, -2.838], [-2.007, 0.0, -2.838], [-6.021, 0.0, -2.838], [-4.014, -12.041, -1.419], [-4.014, -8.028, -1.419], [-8.028, -12.041, -1.419], [-8.028, -8.028, -1.419], [-8.028, -4.014, -1.419], [-4.014, -4.014, -1.419], [-4.014, -10.034, 0.0], [-4.014, -6.021, 0.0], [-8.028, -10.034, 0.0], [-8.028, -6.021, 0.0], [-8.028, -2.007, 0.0], [-4.014, -2.007, 0.0], [-6.021, -2.007, 1.419], [-10.034, -10.034, 1.419], [-2.007, -2.007, 1.419], [-6.021, -10.034, 1.419], [-6.021, -6.021, 1.419], [-2.007, -6.021, 1.419], [-10.034, -12.041, 2.838], [-10.034, -8.028, 2.838], [-6.021, -12.041, 2.838], [-6.021, -8.028, 2.838], [-6.021, -4.014, 2.838], [-2.007, -4.014, 2.838], [-4.014, -4.014, 4.257], [-8.028, -12.041, 4.257], [-8.028, -4.014, 4.257], [-4.014, -12.041, 4.257], [-4.014, -8.028, 4.257], [-8.028, -8.028, 4.257], [-4.044, -2.004, 5.644], [-8.018, -10.02, 5.684], [-8.049, -2.008, 5.642], [-3.988, -10.027, 5.708], [-3.99, -6.037, 5.706], [-8.041, -6.038, 5.693], [-2.035, -1.962, 7.029], [-6.052, -1.996, 7.048], [-6.024, -6.061, 7.105], [-6.015, -9.983, 7.122], [-9.996, -9.974, 7.161], [-10.016, -6.151, 7.183], [-2.045, -4.012, 8.379], [-10.02, -12.055, 8.451], [-6.048, -3.991, 8.468], [-6.06, -12.044, 8.497], [-6.04, -8.002, 8.562], [-9.836, -8.092, 8.798], [-8.135, -3.831, 9.784], [-3.975, -4.013, 9.827], [-4.003, -11.982, 9.833], [-4.026, -7.939, 9.948], [-4.052, -0.228, 9.928], [-7.767, -8.009, 10.683], [-10.226, -9.043, 11.221], [-4.383, -10.025, 11.285], [-8.044, -1.872, 11.289], [-4.439, -5.866, 11.32], [-4.024, -2.212, 11.447], [-8.292, -5.549, 11.52], [-8.313, -10.49, 11.549], [-6.195, -3.867, 11.999], [-2.329, -6.802, 12.676], [-10.761, -11.58, 12.952], [-2.006, -1.295, 13.128], [-6.139, -9.689, 13.23], [-3.704, -4.356, 13.233], [-7.658, -6.927, 13.353], [-3.591, -9.081, 13.356], [-7.545, -2.016, 13.499], [-7.869, -11.576, 13.551], [-5.181, -6.627, 13.83], [-8.899, -4.335, 13.878], [-9.016, -9.154, 13.875], [-4.958, -1.986, 14.01], [-2.988, -3.17, 15.281], [-2.988, -5.538, 15.254], [-3.013, -7.915, 15.306], [-5.008, -4.366, 15.356], [-7.04, -7.987, 15.396], [-9.029, -6.752, 15.362], [-11.0, -10.318, 15.364], [-7.028, -5.572, 15.429], [-6.988, -0.769, 15.422], [-0.978, -2.01, 15.418], [-6.996, -3.183, 15.449], [-3.072, -0.764, 15.434], [-4.982, -9.096, 15.413], [-9.068, -11.586, 15.529], [-7.096, -10.375, 15.508], [-5.01, -6.777, 16.85], [-9.048, -4.366, 16.885], [-5.045, -1.932, 16.974], [-5.012, -11.577, 16.397], [-9.084, -9.151, 16.916], [-10.452, -11.536, 17.448], [-6.377, -9.145, 17.424], [-2.391, -6.753, 17.366], [-6.349, -4.369, 17.411], [-2.377, -1.991, 17.382], [-3.776, -9.24, 17.94], [-7.712, -6.76, 17.926], [-3.713, -4.373, 17.902], [-7.791, -1.871, 17.92], [-7.644, -11.562, 17.945], [-9.76, -10.356, 19.46], [-5.74, -7.961, 19.44], [-9.751, -5.562, 19.412], [-5.744, -3.145, 19.395], [-1.725, -0.739, 19.412], [-5.741, -0.719, 19.404], [-5.736, -10.375, 19.442], [-9.76, -7.957, 19.414], [-5.737, -5.56, 19.43], [-1.719, -3.16, 19.43], [-11.77, -11.57, 19.472], [-7.751, -9.161, 19.43], [-3.735, -6.762, 19.418], [-7.742, -4.354, 19.407], [-3.727, -1.948, 19.386], [-3.734, -9.134, 20.913], [-7.776, -6.772, 20.915], [-3.74, -4.363, 20.898], [-7.734, -1.934, 20.889], [-7.78, -11.562, 20.902], [-5.074, -1.946, 21.37], [-5.127, -11.578, 21.455], [-9.076, -9.129, 21.49], [-5.111, -6.755, 21.457], [-9.081, -4.389, 21.454], [-10.495, -11.537, 21.972], [-6.434, -9.166, 21.916], [-2.427, -6.743, 21.993], [-6.466, -4.375, 21.897], [-2.402, -1.952, 21.887]]}}, {"contact_face": "(110)", "contact_strains_percent": [1.5, -4.3], "area_angstrom2": 96.7, "formula": "Al48As54Ni66Sc38", "electron_barrier_eV": 0.56, "hole_barrier_eV": 1.43, "interface_energy_J_per_m2": 0.44, "rough_electron_barriers_at_the_semiconductors_upper_and_lower_faces_from_the_field_in_its_middle_eV": [0.8, 0.32], "k_mesh": [4, 2, 1], "largest_force_eV_per_angstrom": 0.033, "relaxation_settled": true, "thickest_mixed_layer_angstrom": 1.5, "contact_atoms": 104, "contact_atoms_over_3.6_angstrom_from_the_semiconductors": 66, "structure_from_the_learned_potential": {"lattice_angstrom": [[8.028, 0.0, 0.0], [0.0, 12.041, 0.0], [-0.912, 4.537, 38.068]], "species": ["Sc", "Sc", "Sc", "Sc", "Sc", "Ni", "Sc", "Ni", "Ni", "Ni", "Ni", "Ni", "Ni", "Ni", "Ni", "Ni", "Ni", "Ni", "Ni", "Sc", "Sc", "Ni", "Sc", "Ni", "Sc", "Ni", "Sc", "Sc", "Ni", "Ni", "As", "As", "As", "As", "As", "As", "Al", "Sc", "Sc", "Al", "Al", "Al", "Al", "Al", "As", "As", "As", "As", "As", "As", "Al", "Al", "Al", "Al", "Al", "Al", "As", "As", "As", "As", "As", "As", "Al", "Al", "Al", "Al", "Al", "Al", "As", "As", "As", "As", "As", "As", "Al", "Al", "Al", "Al", "Al", "Al", "As", "As", "As", "As", "As", "As", "Al", "Al", "Al", "Al", "Al", "Al", "As", "As", "As", "As", "As", "As", "Al", "Al", "Al", "Al", "Al", "Al", "As", "As", "As", "As", "As", "As", "Al", "Al", "Al", "Al", "Al", "Al", "As", "As", "As", "As", "As", "As", "Al", "Al", "Al", "Al", "Al", "Al", "As", "As", "As", "As", "As", "As", "Ni", "Sc", "Ni", "Sc", "Sc", "Ni", "Ni", "Sc", "Ni", "Ni", "Sc", "Sc", "Ni", "Ni", "Ni", "Ni", "Ni", "Ni", "Ni", "Ni", "Ni", "Ni", "Ni", "Ni", "Sc", "Sc", "Sc", "Sc", "Sc", "Sc", "Ni", "Ni", "Ni", "Ni", "Ni", "Ni", "Sc", "Sc", "Sc", "Sc", "Sc", "Sc", "Ni", "Ni", "Ni", "Ni", "Ni", "Ni", "Ni", "Ni", "Ni", "Ni", "Ni", "Ni", "Sc", "Sc", "Sc", "Sc", "Sc", "Sc", "Ni", "Ni", "Ni", "Ni", "Ni", "Ni", "Ni", "Ni", "Ni", "Ni", "Ni", "Ni"], "cartesian_positions_angstrom": [[6.429, 8.028, -15.633], [1.029, 3.96, -15.65], [3.741, -0.018, -15.617], [3.799, 2.973, -15.632], [1.078, 6.953, -15.579], [1.035, 11.447, -15.579], [6.462, 11.001, -15.572], [7.75, 1.449, -15.554], [3.77, 7.477, -15.514], [2.432, 9.481, -15.508], [6.441, 3.488, -15.517], [5.075, 5.475, -15.477], [5.731, 1.457, -14.399], [1.713, 1.335, -14.391], [7.13, 5.534, -14.343], [4.496, 9.496, -14.337], [2.977, 5.468, -14.378], [0.398, 9.469, -14.295], [2.35, 3.354, -13.394], [2.386, 11.0, -13.2], [2.463, 7.884, -13.167], [3.724, 1.452, -13.153], [5.287, 7.178, -13.117], [5.061, 11.505, -13.128], [7.817, 3.056, -13.054], [7.884, 7.478, -13.021], [7.648, 11.986, -13.01], [4.829, 4.106, -12.992], [6.463, 9.55, -12.918], [1.138, 5.402, -12.924], [5.785, 1.657, -11.973], [7.063, 5.432, -11.862], [1.743, 1.388, -11.836], [4.306, 9.598, -11.78], [0.421, 9.43, -11.701], [3.643, 6.181, -11.25], [2.282, 4.133, -11.244], [3.993, 0.048, -10.707], [1.003, 6.712, -10.484], [6.313, 9.895, -10.279], [2.182, 9.884, -10.0], [5.696, 6.093, -9.896], [5.235, 2.159, -9.578], [2.55, 2.022, -9.407], [6.012, 11.948, -8.671], [1.854, 4.24, -8.656], [6.2, 8.09, -8.59], [2.147, 7.986, -8.475], [2.008, 11.882, -8.473], [5.922, 4.141, -8.455], [4.144, 8.037, -7.114], [7.969, 12.006, -7.134], [3.883, 4.087, -7.11], [7.968, 4.026, -7.106], [0.134, 8.068, -7.08], [4.052, 11.949, -7.074], [3.994, 2.006, -5.75], [4.015, 6.05, -5.68], [4.038, 9.99, -5.656], [8.014, 1.993, -5.736], [8.036, 6.033, -5.698], [8.018, 10.048, -5.676], [6.021, 10.034, -4.257], [6.021, 2.007, -4.257], [6.021, 6.021, -4.257], [2.007, 10.034, -4.257], [2.007, 2.007, -4.257], [2.007, 6.021, -4.257], [6.021, 0.0, -2.838], [6.021, 4.014, -2.838], [6.021, 8.028, -2.838], [2.007, 12.041, -2.838], [2.007, 4.014, -2.838], [2.007, 8.028, -2.838], [0.0, 8.028, -1.419], [0.0, 0.0, -1.419], [0.0, 4.014, -1.419], [4.014, 8.028, -1.419], [4.014, 0.0, -1.419], [4.014, 4.014, -1.419], [0.0, 10.034, 0.0], [0.0, 2.007, 0.0], [0.0, 6.021, 0.0], [4.014, 10.034, 0.0], [4.014, 2.007, 0.0], [4.014, 6.021, 0.0], [2.007, 6.021, 1.419], [2.007, 10.034, 1.419], [2.007, 2.007, 1.419], [6.021, 6.021, 1.419], [6.021, 10.034, 1.419], [6.021, 2.007, 1.419], [2.007, 8.028, 2.838], [2.007, 0.0, 2.838], [2.007, 4.014, 2.838], [6.021, 8.028, 2.838], [6.021, 0.0, 2.838], [6.021, 4.014, 2.838], [4.014, 4.014, 4.257], [4.014, 8.028, 4.257], [4.014, 0.0, 4.257], [8.028, 4.014, 4.257], [8.028, 8.028, 4.257], [8.028, 0.0, 4.257], [4.033, 6.014, 5.693], [4.001, 10.034, 5.677], [3.983, 2.015, 5.69], [8.07, 6.023, 5.695], [8.025, 10.036, 5.688], [8.012, 2.0, 5.698], [6.055, 6.015, 7.077], [5.99, 2.002, 7.088], [6.006, 10.048, 7.08], [2.005, 10.018, 7.102], [2.046, 6.058, 7.128], [1.983, 1.976, 7.122], [6.144, 8.014, 8.472], [5.737, 0.019, 8.498], [2.011, 4.012, 8.535], [6.13, 4.011, 8.533], [1.85, 12.007, 8.558], [2.203, 8.047, 8.578], [4.079, 4.012, 9.826], [7.747, 11.951, 9.835], [0.12, 8.165, 9.899], [0.068, 4.037, 10.064], [4.297, 8.317, 10.059], [3.762, 11.725, 10.107], [4.676, 5.978, 11.39], [3.62, 2.021, 11.393], [6.602, 10.028, 11.357], [7.603, 1.913, 11.428], [0.716, 6.136, 11.428], [1.989, 9.949, 11.563], [4.287, 10.018, 11.753], [5.497, 0.41, 12.579], [0.148, 4.0, 12.592], [5.606, 3.508, 12.631], [2.706, 4.473, 12.64], [6.746, 5.989, 12.637], [1.586, 1.988, 12.643], [2.883, 7.551, 12.68], [2.953, 11.954, 12.688], [5.423, 8.038, 12.736], [0.298, 11.598, 12.85], [8.12, 8.456, 12.884], [6.105, 10.081, 13.787], [3.583, 1.986, 13.86], [4.764, 5.956, 13.865], [2.285, 9.968, 13.92], [0.764, 6.002, 13.894], [7.581, 1.983, 13.902], [0.164, 10.011, 15.089], [5.56, 2.006, 15.091], [2.786, 5.96, 15.094], [4.168, 3.978, 15.087], [6.869, 12.029, 15.099], [1.499, 7.988, 15.138], [6.822, 4.487, 15.123], [1.522, 3.476, 15.131], [4.235, 11.517, 15.128], [4.161, 8.519, 15.166], [6.796, 7.432, 15.189], [1.567, 0.531, 15.208], [4.807, 5.987, 16.315], [7.545, 1.974, 16.349], [2.164, 10.014, 16.347], [0.801, 5.986, 16.342], [3.541, 1.978, 16.326], [6.187, 10.007, 16.305], [0.138, 8.523, 17.582], [2.812, 4.499, 17.58], [5.51, 0.496, 17.584], [2.839, 7.471, 17.587], [5.536, 3.469, 17.576], [0.186, 11.499, 17.588], [5.502, 7.996, 17.565], [0.16, 3.982, 17.585], [2.853, 12.016, 17.586], [6.825, 5.975, 17.572], [1.524, 1.993, 17.586], [4.18, 10.012, 17.571], [0.814, 6.001, 18.796], [3.531, 1.982, 18.805], [6.19, 10.0, 18.794], [4.823, 5.993, 18.791], [7.537, 1.973, 18.819], [2.163, 10.007, 18.806], [4.161, 8.537, 20.01], [6.829, 4.497, 20.03], [1.49, 0.487, 20.045], [6.851, 7.468, 20.014], [1.518, 3.461, 20.033], [4.196, 11.5, 20.022], [1.496, 7.999, 20.039], [4.18, 3.989, 20.038], [6.851, 12.005, 20.028], [2.824, 5.989, 20.026], [5.529, 1.988, 20.053], [0.16, 10.006, 20.052], [4.85, 6.026, 21.244], [7.546, 1.942, 21.293], [2.208, 10.034, 21.252], [0.807, 5.967, 21.256], [3.501, 1.977, 21.275], [6.15, 10.018, 21.28]]}, "structure_relaxed_in_r2scan": {"lattice_angstrom": [[8.028, 0.0, 0.0], [0.0, 12.041, 0.0], [-0.912, 4.575, 38.046]], "species": ["Sc", "Sc", "Sc", "Sc", "Sc", "Ni", "Sc", "Ni", "Ni", "Ni", "Ni", "Ni", "Ni", "Ni", "Ni", "Ni", "Ni", "Ni", "Ni", "Sc", "Sc", "Ni", "Sc", "Ni", "Sc", "Ni", "Sc", "Sc", "Ni", "Ni", "As", "As", "As", "As", "As", "As", "Al", "Sc", "Sc", "Al", "Al", "Al", "Al", "Al", "As", "As", "As", "As", "As", "As", "Al", "Al", "Al", "Al", "Al", "Al", "As", "As", "As", "As", "As", "As", "Al", "Al", "Al", "Al", "Al", "Al", "As", "As", "As", "As", "As", "As", "Al", "Al", "Al", "Al", "Al", "Al", "As", "As", "As", "As", "As", "As", "Al", "Al", "Al", "Al", "Al", "Al", "As", "As", "As", "As", "As", "As", "Al", "Al", "Al", "Al", "Al", "Al", "As", "As", "As", "As", "As", "As", "Al", "Al", "Al", "Al", "Al", "Al", "As", "As", "As", "As", "As", "As", "Al", "Al", "Al", "Al", "Al", "Al", "As", "As", "As", "As", "As", "As", "Ni", "Sc", "Ni", "Sc", "Sc", "Ni", "Ni", "Sc", "Ni", "Ni", "Sc", "Sc", "Ni", "Ni", "Ni", "Ni", "Ni", "Ni", "Ni", "Ni", "Ni", "Ni", "Ni", "Ni", "Sc", "Sc", "Sc", "Sc", "Sc", "Sc", "Ni", "Ni", "Ni", "Ni", "Ni", "Ni", "Sc", "Sc", "Sc", "Sc", "Sc", "Sc", "Ni", "Ni", "Ni", "Ni", "Ni", "Ni", "Ni", "Ni", "Ni", "Ni", "Ni", "Ni", "Sc", "Sc", "Sc", "Sc", "Sc", "Sc", "Ni", "Ni", "Ni", "Ni", "Ni", "Ni", "Ni", "Ni", "Ni", "Ni", "Ni", "Ni"], "cartesian_positions_angstrom": [[6.421, 8.001, -15.652], [1.026, 3.925, -15.644], [3.734, -0.068, -15.592], [3.78, 2.927, -15.615], [1.059, 6.917, -15.59], [1.021, 11.41, -15.553], [6.45, 10.971, -15.576], [7.734, 1.417, -15.541], [3.755, 7.445, -15.508], [2.424, 9.446, -15.484], [6.424, 3.453, -15.517], [5.067, 5.445, -15.472], [5.694, 1.423, -14.401], [1.714, 1.305, -14.389], [7.144, 5.497, -14.362], [4.52, 9.468, -14.323], [2.959, 5.427, -14.374], [0.363, 9.416, -14.279], [2.36, 3.312, -13.389], [2.388, 10.97, -13.165], [2.442, 7.83, -13.182], [3.71, 1.396, -13.15], [5.282, 7.139, -13.145], [5.063, 11.477, -13.1], [7.82, 3.023, -13.082], [7.856, 7.413, -13.009], [7.632, 11.947, -13.062], [4.819, 4.059, -12.984], [6.455, 9.51, -12.842], [1.116, 5.366, -12.95], [5.788, 1.612, -11.977], [7.051, 5.388, -11.875], [1.71, 1.368, -11.851], [4.295, 9.57, -11.786], [0.451, 9.332, -11.735], [3.681, 6.251, -11.181], [2.382, 4.187, -11.278], [3.939, 0.038, -10.689], [1.024, 6.657, -10.504], [6.296, 9.91, -10.32], [2.087, 9.958, -10.008], [5.736, 6.084, -9.894], [5.271, 2.151, -9.602], [2.536, 2.078, -9.485], [6.018, 11.941, -8.651], [1.857, 4.261, -8.637], [6.207, 8.107, -8.596], [2.122, 8.048, -8.493], [2.03, 11.948, -8.438], [5.925, 4.133, -8.438], [4.133, 8.049, -7.148], [7.981, 12.023, -7.134], [3.875, 4.098, -7.113], [7.975, 4.027, -7.102], [0.129, 8.081, -7.085], [4.066, 11.966, -7.062], [4.0, 2.023, -5.729], [4.014, 6.068, -5.675], [4.038, 9.994, -5.652], [8.014, 2.0, -5.716], [8.033, 6.041, -5.688], [8.022, 10.064, -5.665], [6.021, 10.034, -4.257], [6.021, 2.007, -4.257], [6.021, 6.021, -4.257], [2.007, 10.034, -4.257], [2.007, 2.007, -4.257], [2.007, 6.021, -4.257], [6.021, 0.0, -2.838], [6.021, 4.014, -2.838], [6.021, 8.028, -2.838], [2.007, 12.041, -2.838], [2.007, 4.014, -2.838], [2.007, 8.028, -2.838], [0.0, 8.028, -1.419], [0.0, 0.0, -1.419], [0.0, 4.014, -1.419], [4.014, 8.028, -1.419], [4.014, 0.0, -1.419], [4.014, 4.014, -1.419], [0.0, 10.034, 0.0], [0.0, 2.007, 0.0], [0.0, 6.021, 0.0], [4.014, 10.034, 0.0], [4.014, 2.007, 0.0], [4.014, 6.021, 0.0], [2.007, 6.021, 1.419], [2.007, 10.034, 1.419], [2.007, 2.007, 1.419], [6.021, 6.021, 1.419], [6.021, 10.034, 1.419], [6.021, 2.007, 1.419], [2.007, 8.028, 2.838], [2.007, 0.0, 2.838], [2.007, 4.014, 2.838], [6.021, 8.028, 2.838], [6.021, 0.0, 2.838], [6.021, 4.014, 2.838], [4.014, 4.014, 4.257], [4.014, 8.028, 4.257], [4.014, 0.0, 4.257], [8.028, 4.014, 4.257], [8.028, 8.028, 4.257], [8.028, 0.0, 4.257], [4.053, 6.011, 5.678], [4.028, 10.034, 5.667], [4.002, 2.015, 5.677], [8.072, 6.021, 5.678], [8.045, 10.035, 5.674], [8.024, 2.002, 5.68], [6.069, 6.03, 7.1], [6.011, 2.002, 7.097], [6.034, 10.049, 7.095], [2.03, 10.009, 7.102], [2.056, 6.027, 7.111], [2.0, 1.974, 7.115], [6.204, 8.033, 8.505], [5.805, 0.019, 8.511], [2.004, 3.999, 8.534], [6.125, 4.015, 8.535], [1.886, 12.007, 8.541], [2.253, 8.012, 8.534], [4.071, 4.008, 9.854], [7.817, 11.927, 9.895], [0.23, 8.149, 9.931], [0.062, 4.024, 10.086], [4.317, 8.272, 10.071], [3.808, 11.762, 10.099], [4.696, 5.978, 11.39], [3.569, 2.022, 11.395], [6.48, 10.056, 11.422], [7.559, 1.909, 11.43], [0.727, 6.106, 11.422], [1.873, 9.961, 11.488], [4.176, 10.011, 11.722], [5.447, 0.42, 12.624], [0.127, 3.998, 12.597], [5.573, 3.515, 12.648], [2.704, 4.481, 12.661], [6.732, 5.99, 12.661], [1.556, 1.996, 12.674], [2.853, 7.569, 12.664], [2.919, 11.968, 12.686], [5.388, 8.05, 12.704], [0.256, 11.601, 12.872], [8.06, 8.447, 12.884], [6.053, 10.065, 13.826], [3.532, 1.983, 13.879], [4.766, 5.988, 13.874], [2.265, 9.97, 13.864], [0.728, 5.99, 13.908], [7.567, 2.002, 13.916], [0.145, 10.016, 15.087], [5.535, 2.009, 15.089], [2.768, 5.967, 15.085], [4.152, 3.987, 15.082], [6.843, 12.032, 15.112], [1.474, 7.992, 15.126], [6.805, 4.5, 15.131], [1.5, 3.472, 15.142], [4.194, 11.514, 15.146], [4.134, 8.518, 15.158], [6.774, 7.442, 15.204], [1.539, 0.531, 15.215], [4.777, 5.987, 16.326], [7.512, 1.978, 16.352], [2.148, 10.016, 16.32], [0.798, 5.994, 16.342], [3.534, 1.987, 16.339], [6.177, 10.01, 16.31], [0.128, 8.524, 17.575], [2.8, 4.5, 17.578], [5.499, 0.5, 17.584], [2.817, 7.476, 17.583], [5.511, 3.478, 17.573], [0.164, 11.5, 17.586], [5.485, 7.999, 17.57], [0.144, 3.987, 17.582], [2.834, 12.018, 17.587], [6.814, 5.981, 17.568], [1.504, 1.995, 17.583], [4.161, 10.012, 17.556], [0.802, 6.0, 18.797], [3.513, 1.988, 18.808], [6.174, 10.008, 18.786], [4.805, 5.99, 18.784], [7.522, 1.979, 18.819], [2.144, 10.0, 18.787], [4.149, 8.531, 20.0], [6.818, 4.495, 20.014], [1.484, 0.486, 20.027], [6.833, 7.475, 19.998], [1.497, 3.477, 20.031], [4.179, 11.5, 20.007], [1.481, 8.001, 20.029], [4.163, 3.992, 20.035], [6.842, 12.009, 20.014], [2.811, 5.991, 20.024], [5.513, 1.99, 20.043], [0.148, 10.009, 20.036], [4.848, 6.033, 21.23], [7.547, 1.952, 21.283], [2.204, 10.036, 21.238], [0.782, 5.961, 21.245], [3.475, 1.978, 21.264], [6.125, 10.018, 21.258]]}}], "notes_on_the_results": {"notes": ["in cells 1 and 2 the two interfaces together are rich in the semiconductor's anions, as the search could choose among a face's endings and add atoms; a real contact with fewer to draw on could have another barrier", "the search could add or remove atoms at the chemical potentials given, as if from a reservoir, and the interface energy includes what that gained; had the two crystals been their only source, with pure elements left over, the same cells would give 1.09 J/m², or less if those elements reacted in turn"]}, "run_times": ["structure search with the learned potential PET-MAD, 2 runs (206 to 208 atoms): 1,150 to 1,434 s each on 16 vCPUs (AMD EPYC).", "r²SCAN relaxation in our DFT code (208 atoms): 406 s on 60 vCPUs (Intel Xeon).", "r²SCAN single point in our DFT code (208 atoms): 1,185 s on 60 vCPUs (Intel Xeon).", "r²SCAN relaxation in our DFT code (206 atoms): 433 s on 16 vCPUs (AMD EPYC).", "r²SCAN single point in our DFT code (206 atoms): 159 s on 60 vCPUs (AMD EPYC)."]}